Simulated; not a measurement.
{"formula": "Ag2ZrIn", "space_group": "P4mm", "property": "optical response and colour of a metal", "method": {"name": "r²SCAN", "program": "dft", "known_error": "In our tests on 21 metals, its reflectance near 633 nm missed the measured one by 4 percentage points in the median, but by 19 to 28 in copper, TiN and AuAl₂, and in an earlier test by 38 in VN."}, "notes": ["The spectrum is that of independent particles, without local fields or spin–orbit coupling. The free electrons' damping isn't calculated, but taken as 0.1 eV. The transitions between bands are smeared by 0.1 eV, and their lifetimes, which would smooth peaks and dips, are left out.", "A reflectance is a flat surface's at normal incidence, and the colour is that of its mirror reflection in daylight. They and ε are means over polarisations. The film is free-standing and has that mean ε, and the sunlight is AM1.5G. The sphere is far smaller than the wavelength, and a value for a range is a mean over photon energy. The dip is the lowest clear local minimum from 390 to 750 nm, and its place is only rough.", "r²SCAN puts the filled d bands of Ag too high, so any transitions from them begin too low, in a true metal by some tenths of an eV.", "The lowest plasmon is taken as the first energy at which ε₁ rises through zero with an ε₂ under 2, or under 5 if that zero is sharp. The strongest peak of energy loss can lie far higher. Over 8 eV ε₁ often grazes zero, so the plasmon can be many eV wide, and another zero could have counted. Its energy hasn't been tested against measurement."], "caution": "The crystal's structure or ground state is in some doubt; see the notes after the results.", "structure": {"cell": {"a": 3.182, "c": 7.774}, "sites": [["Ag", "1a", 0, 0, 0], ["Ag", "1b", 0.5, 0.5, 0.2282], ["Zr", "1a", 0, 0, 0.4826], ["In", "1b", 0.5, 0.5, 0.7554]], "relaxed_in": "r²SCAN", "starting_structure": "a calculated one from the Alexandria database"}, "values": {"unscreened_plasma_energy_of_free_electrons_eV": 4.89, "polarisation_of_plasmon_and_onset": "none, as they are those of the mean ε", "lowest_plasmon_eV": 11.08, "interband_onset_eV": null, "reflectance_percent": {"450 nm": 49, "550 nm": 43, "633 nm": 45, "650 nm": 47}, "permittivity_at_633_nm": {"ε1": 1.7, "ε2": 13}, "dip_in_reflectance": {"wavelength_nm": 550, "reflectance_percent": 43}, "interband_ε2": {"0.5 eV": 47, "0.75 eV": 33, "1 eV": 23, "1.25 eV": 19, "1.5 eV": 19, "2 eV": 13, "3 eV": 19, "5 eV": 6.7}, "colour_CIELAB": {"L*": 72, "a*": 3, "b*": -5, "C*": 6}, "sunlight_absorbed_by_an_opaque_piece_percent": 44, "daylight_through_a_10_nm_film_percent": 30, "width_of_hyperbolic_range_eV": 0.0, "absorption_of_a_small_sphere_in_water_um2_per_um3": {"400 to 700 nm": 14, "700 to 1350 nm": 6.9}, "mean_interband_ε2_from_800_to_2500_nm": 26}, "ground_state": {"method": "r²SCAN", "program": "dft", "energy_above_hull_meV_per_atom": 99, "magnetic_order": "none"}, "notes_on_the_results": {"notes": ["The free electrons' plasma energy is 4.89 eV (4.9 across c and 5.0 along c). The mean ε₁ first rises through zero at 1.89 eV, but with an ε₂ of 13 that is too damped to count as a plasmon. The lowest zero that is sharp, or has little loss, is the plasmon at 11.08 eV.", "Up to 8 eV, the mean ε₂ of the transitions between bands has a local peak of 20 at 2.9 eV. It is already over 1 at 0.3 eV, the lowest energy that is looked at, so no onset is given. A clear window, in which it stays under 1 just above the plasmon, is looked for only where the plasmon lies under 5 eV.", "Between 0.5 and 5 eV, a small sphere of it in water absorbs with its most prominent peak at 1.89 eV, where its cross-section for each volume is 15 μm² per μm³ and ε is −1.4 + 11i for the polarisation that absorbs most. By 5 eV that cross-section has risen further, to 75. The sphere's plasmon needs ε₁ near −3.5 and a small ε₂.", "From 2.98 eV to 4.13 eV, ε₁ is negative for one polarisation and positive for another, and that is the widest of several such stretches. But to count as hyperbolic it has to be larger in size than ε₂ in both, and no such range is 0.05 eV wide. Within that stretch it comes nearest at 3.80 eV, where ε is −3.4 + 13i across c and 2.5 + 13i along c.", "The remaining notes are on the crystal's structure and ground state.", "Another structure of this formula, one built by analogy in space group Fm-3m, lies 39 meV per atom below the crystal."]}, "run_times": {"this_property": ["r²SCAN single point with independent-particle optics (4 atoms, 726 k-points, 363-point k-mesh for the optics, 62 bands, k·p interpolation between the k-points): 36 s on 4 vCPUs (Intel Xeon)."]}}